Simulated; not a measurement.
{"formula": "TlPt2Se3", "space_group": "P-3m1", "property": "Bader charges", "method": {"name": "r²SCAN, with Bader's analysis of the density", "program": "our DFT code", "known_error": "In our tests on over 100 crystals, our DFT code's and VASP's mean charges of an element differed by 0.01 e in the median, and by about 0.3 e at most, in perchlorates, where our DFT code's match a calculation with all the electrons."}, "notes": ["Sites are numbered by element in the order of the structure's list, and are given only where an element's atoms differ by 0.05 e or more.", "A Bader charge is not an oxidation state: in a salt it's usually smaller, and in an alloy it also counts how the atoms share the space.", "Our own script averages the atoms' charges, and gives any maximum of the density on a bond between two like atoms of a non-metal or metalloid to those atoms.", "The values leave out spin–orbit coupling."], "caution": "The crystal's structure or ground state is in some doubt; see the notes after the results.", "structure": {"cell": {"a": 7.465, "c": 6.019}, "sites": [["Tl", "2d", "1/3", "2/3", 0.3448], ["Pt", "1a", 0, 0, 0], ["Pt", "3e", 0.5, 0, 0], ["Se", "6i", 0.1695, 0.8305, 0.7916]], "relaxed_in": "r²SCAN", "starting_structure": "a calculated one from the Materials Project"}, "values": {"mean_charges_e": {"Tl": 0.57, "Pt": -0.01, "Se": -0.19}, "charges_of_unlike_sites_e": {"Pt1": 0.18, "Pt2": -0.07}, "mean_basin_volumes_Å3": {"Tl": 28.4, "Pt": 19.8, "Se": 25.7}}, "ground_state": {"method": "r²SCAN", "program": "our DFT code", "energy_above_hull_meV_per_atom": 0, "magnetic_order": "none"}, "notes_on_the_results": {"notes": ["The remaining notes are on the crystal's structure and ground state.", "Without spin–orbit coupling, a narrow gap in r²SCAN of a compound of Sb, Te, Hg or Tl can be too wide as well as too narrow."]}, "run_times": {"this_property": ["Our DFT code, r²SCAN single point with Bader charges (12 atoms, 150 k-points): 23 s on 4 vCPUs (AMD EPYC)."]}}